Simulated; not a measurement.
{"formula": "CsVI3", "space_group": "P6_3/mmc", "property": "magnetocrystalline anisotropy and orbital moments", "method": {"name": "r²SCAN with spin–orbit coupling, in the projected form, by second variation, without the spins' canting", "program": "dft", "known_error": "On insulators with first-row d³ or high-spin d⁵ ions in our tests, it missed the measured anisotropy by up to 0.35 meV per magnetic atom. On eight of those in the DFT code, second variation missed by up to 0.13 meV, which was half of that crystal's measured value, and gave the wrong sign for one with a tiny anisotropy. r²SCAN has no unique form for spins that can tilt. On 60 random magnets with small cells, in the DFT code but with older PAW data and coarser k-meshes, the spin–orbit part in its multicollinear form, which we trust less, differed from the projected form's by a median of 21%, and had the other sign for 6."}, "notes": ["These values belong to the calculated collinear order, which may well not be the real one, and another order would have others.", "Spin–orbit coupling is added to the collinear state by second variation. In r²SCAN the spin moments within atomic spheres are V ±2.63 μB. This calculation leaves out the U, so its moments and gap differ from the ground state's. Without spin–orbit coupling, and on a rough k-mesh, the gap is about 2.2 eV.", "The anisotropy is for 0 K, and includes the dipolar energy. We haven't tested the orbital moments against measurements.", "The remaining notes are on the crystal's structure and ground state.", "In our tests on five chlorides and bromides, the gap in r²SCAN with a U was up to 1.5 eV too narrow.", "r²SCAN+U+rVV10 can choose the wrong magnetic order, or give one to a crystal that really has none."], "structure": {"cell": {"a": 8.11, "c": 6.765}, "sites": [["Cs", "2c", "1/3", "2/3", 0.25], ["V", "2a", 0, 0, 0], ["I", "6h", 0.8358, 0.6716, 0.25]], "relaxed_in": "r²SCAN+U+rVV10 (U = 1 eV on V)", "starting_structure": "a measured one from the Crystallography Open Database"}, "values": {"anisotropy_constant_MJ_per_m3": -0.21, "anisotropy_energy_meV_per_magnetic_atom": -0.25, "easy_plane_at_right_angles_to": "c", "direction_is_clear_of_the_known_error": false, "orbital_moments_μB": {"spins along c": {"V": 0.021}, "spins along a": {"V": 0.024}}}, "ground_state": {"method": "r²SCAN+U+rVV10", "program": "dft", "energy_above_hull_meV_per_atom": 0, "magnetic_order": "antiferromagnetic"}, "notes_on_the_results": {"notes": ["In the calculated order, spins are opposed in all of the V–V pairs at 3.38 Å. The real crystal's pattern can be another.", "The spins come out lying in the plane at right angles to c. Along c they cost 0.253 meV per magnetic atom more, so K = −0.210 MJ/m³. In our tests on insulators semilocal functionals have missed by as much as this K, so which direction is easiest is in some doubt. The order has less symmetry than the crystal, and this is for the domain whose spins are reversed by the shortest step along [110] and kept by that along a.", "In meV per magnetic atom, the energy along a less that along c is made of −0.222 from spin–orbit coupling in second variation and −0.031 from the dipolar fields between the atoms (without a sample's shape). Half the change in each element's spin–orbit energy is Cs −0.002, V −0.008, I −0.201. That splits what two elements cause together equally between them, and would add up to the first part if second order were exact.", "Orbital moments are means over a site's atoms, projected on orthogonalised (Löwdin) atomic orbitals, in second variation, and positive where parallel to the atom's spin.", "The dipolar part is summed over the spin density of the run without spin–orbit coupling. It leaves out each atom's field on itself, taking an atom to be all the points that lie nearest to it. With touching spheres as the atoms, it would be −0.032 meV per magnetic atom, in place of −0.031.", "In its projected form, r²SCAN sees the spin density only along the direction that is being tested, so a tilt of the spins away from that direction has no exchange field. Symmetry lets the spins cant when they lie along some of these directions. The projected form leaves out the energy of that canting, which can exceed the whole anisotropy, and reverse its sign. Second variation in the multicollinear form, which includes canting but can also give an ion a false anisotropy, above all one of spin ½, would make the whole energy along a less that along c −0.225 meV per magnetic atom, in place of −0.253.", "The finest k-mesh has 144 points, with a smearing of 0.05 eV. The directions are compared by their free energies at that smearing. The PAW data and the cutoff, of 429 eV, are the defaults of the DFT code."]}, "run_times": {"this_property": ["r²SCAN single point (20 atoms, 18 k-points, spin-polarised): 9 s on 8 vCPUs (Intel Xeon).", "NumPy and SciPy, dipolar sum over the spin density: 6 s on 8 vCPUs (Intel Xeon).", "r²SCAN single point with force-theorem magnetic anisotropy, continued from the converged state, 3 runs (20 atoms, 18 k-points, spin-polarised): from 41 s to 7.5 min (144-point k-mesh for the non-self-consistent bands) on 8 vCPUs (Intel Xeon), summing to 10 min.", "Together these used 82 vCPU-minutes."]}}